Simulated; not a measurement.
{"formula": "AgBiS2", "space_group": "R-3m", "property": "relaxed structure and formation energy", "method": {"name": "r²SCAN", "program": "dft", "known_error": "On compounds other than oxides and halides in our tests, it missed measured formation enthalpies by 0.06 eV per atom and volumes by 1.6% on average. Its competing phases and elements may have used any of our builds. Put on one zero, their energies agreed within 0.13 meV per atom in nine of ten, but about one magnetic run in fifty ended in another state."}, "notes": ["The values with spin–orbit coupling rest on a further run, with no atom moved. All the others leave it out. In our tests on four compounds of Pb, formation energies lay 0.12 eV per atom below measured enthalpies on average without the coupling, and 0.03 below with it.", "The hull is built from a list of measured and predicted phases of these elements, in the same method. Most of those were relaxed by a learned potential and then loosely by DFT, which in a few left the potential's cell as it was.", "In our tests the cohesive energies of 22 transition metals missed by 0.4 eV per atom on average, and a compound carries its elements' errors in proportion.", "Without spin–orbit coupling, which lowers free atoms of Tl, Pb, Bi and Po, the cohesive energy is too high.", "The formation energy is relative to fcc Ag, rhombohedral Bi and orthorhombic S₈.", "A real form can lie above another if it is made at high pressure or temperature. DFT can also misrank two forms, as r²SCAN puts rutile above anatase, and hcp Co above bcc.", "The relaxed crystal is itself among the listed phases, one from the Materials Project.", "r²SCAN puts Cu's and Ag's filled d levels too high, so such a compound's gap is typically 0.6 to 1.1 eV too narrow, and can close.", "With spin–orbit coupling a gap in r²SCAN is usually too narrow, so it needn't be nearer the real one than the gap without."], "values": {"formation_energy_eV_per_atom": -0.31, "energy_above_hull_meV_per_atom": 10, "cohesive_energy_eV_per_atom": 3.08, "band_gap_eV": 0.79, "gap_is_direct": false, "least_direct_gap_eV": 1.54, "density_g_per_cm3": 7.11, "volume_Å3_per_atom": 22.25, "magnetic_order": "none", "formation_energy_with_spin_orbit_eV_per_atom": -0.232, "band_gap_with_spin_orbit_eV": 0.37, "least_direct_gap_with_spin_orbit_eV": 1.11, "dimensions_of_bonding": 3, "is_polar": false, "nearest_neighbours_Å": {"Ag–S": 2.79, "Bi–S": 2.84}, "neighbours": {"Ag": "6 S at 2.79 Å [AgS₆ octahedron]", "Bi": "6 S at 2.84 Å [BiS₆ octahedron]", "S": "3 Ag at 2.79 Å and 3 Bi at 2.84 Å"}, "shortest_distances_of_other_pairs_Å": {"Ag–Bi": 3.93}, "lowest_mixture_of_other_formulas": [{"formula": "AgBi3S5", "space_group": "C2/m", "share_of_atoms": 0.75, "formation_energy_eV_per_atom": -0.383, "structure_is_from": "the Materials Project"}, {"formula": "Ag2S", "space_group": "Cmcm", "share_of_atoms": 0.25, "formation_energy_eV_per_atom": -0.125, "structure_is_from": "the Materials Project"}], "energy_above_that_mixture_meV_per_atom": 8}, "measured": ["Measured at an unlisted temperature, in space group P-3m1: a = 4.070 Å and c = 19.060 Å (Geller and Wernick, Acta Crystallographica, 1959; COD 9011024). The relaxed volume is 2.3% smaller. The relaxed crystal is more symmetric than the measured one: its cell's shape differs by strains of up to 0.6%, and its atoms are displaced by up to 0.16 Å. The measured crystal has three times as many atoms in its primitive cell.", "The measured hardness is 0.738 GPa, a Vickers hardness, under 0.49 N, from two indentations, by microindentation, on natural grains, for the crystal whose published structure has space group P-3m1 (Harris and Thorpe, The Canadian Mineralogist, 1969).", "The measured temperature of disordering is about 470 K, of Ag and Bi, for the crystal whose published structure has space group P-3m1 (quoted by Tee et al., Advanced Science, 2022).", "Measured on AgBiS2 (phase not stated): band gap 0.9 eV (reflectivity).", "Measured on AgBiS2 (matildite, P-3m1): density 7.07 g/cm³.", "Measured on AgBiS2 (matildite, P-3m1): density 6.9 g/cm³ (measured density).", "Measured on AgBiS2 (room-temperature phase, hexagonal, P-3m1): density 6.94 g/cm³ (298 K, X-ray).", "Measured on AgBiS2 (phase not stated): formation enthalpy -118.6 kJ/mol (298 K, EMF).", "Measured on AgBiS2 (phase not stated): formation enthalpy -118.6 kJ/mol, or -0.3073 eV/atom (298 K, EMF).", "Measured on AgBiS2 (phase not stated): formation enthalpy -0.3073 eV/atom (298 K, EMF).", "Measured on AgBiS2 (phase not stated): optical gap 0.9 eV (reflectivity).", "Measured on AgBiS2 (P-3m1): volume 22.79 Å³/atom (diffraction)."], "structure": {"cell": {"a": 4.027, "c": 19.014}, "sites": [["Ag", "3a", 0, 0, 0], ["Bi", "3b", 0, 0, 0.5], ["S", "6c", 0, 0, 0.2524]], "relaxed_in": "r²SCAN", "before_relaxation": {"source": "a measured one from the Crystallography Open Database", "space_group": "P-3m1", "cell": {"a": 4.07, "c": 19.06}, "sites": [["Ag", "1a", 0, 0, 0], ["Ag", "2d", "1/3", "2/3", 0.328], ["Bi", "1b", 0, 0, 0.5], ["Bi", "2d", "1/3", "2/3", 0.837], ["S", "2c", 0, 0, 0.253], ["S", "2d", "1/3", "2/3", 0.074], ["S", "2d", "1/3", "2/3", 0.594]]}}, "notes_on_the_results": {"notes": ["DFT reaches this structure both by itself and after a learned potential has taken the relaxation's first steps. No distortion of lower symmetry was looked for, except any that an order of spins or orbitals brings, so the crystal may be unstable against one.", "The crystal's relaxation began in space group P-3m1 with 12 atoms in the primitive cell, and ended within 0.03 Å of the higher symmetry of space group R-3m.", "Through its 6 S, Ag shares edges with 6 Ag and 6 Bi, and corners with 6 Bi. Through its 6 S, Bi shares edges with 6 Ag and 6 Bi, and corners with 6 Ag.", "The crystal lies 10 meV per atom above another structure of this formula, one from our own calculations in space group P3_121. That structure has a formation energy of −0.320 eV per atom and 23.4 Å³ per atom, and is listed with 12 atoms in its primitive cell. On its own mesh of k-points, that structure's gap is 1.2 eV in r²SCAN.", "No moments survive from a start with parallel spins.", "The band gap is indirect, from a point near k = (0.22, 0.22, 0) to the zone-boundary point k = (0, 0, 1.5). The least direct gap lies at a point near k = (0.06, 0, 1.44). Here k is in the reciprocal axes of the conventional cell."]}, "run_times": {"relaxation_and_ground_state": ["r²SCAN single point, 8 runs: from 4 s (4 atoms, 196 k-points) to 13 s (12 atoms, 200 k-points) on 4 vCPUs (AMD EPYC), summing to 66 s.", "r²SCAN relaxation, 3 runs (12 atoms): from 7 s (98 k-points, 5 steps) to 7 s (162 k-points, 2 steps) on 16 vCPUs (AMD EPYC), summing to 21 s.", "r²SCAN relaxation, 2 runs: 6 s (4 atoms, 196 k-points, 2 steps) and 9 s (12 atoms, 36 k-points, 4 steps) on 4 vCPUs (AMD EPYC).", "r²SCAN single point with band energies, 3 runs (4 atoms, 256 k-points): from 5 s (bands at 19 k-points) to 11 s (bands at 152 k-points) on 4 vCPUs (AMD EPYC), summing to 23 s.", "r²SCAN+SOC single point with band energies (4 atoms, 196 k-points, bands at 11 k-points): 8 s on 4 vCPUs (AMD EPYC).", "r²SCAN+SOC single point with band energies (4 atoms, 196 k-points, with a search for the band edges over many further k-points): 7 s on 16 vCPUs (Intel Xeon).", "Together these used 15 vCPU-minutes."]}}